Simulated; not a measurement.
{"formula": "Sr2SnGe", "space_group": "Amm2", "property": "electric field gradients and quadrupole couplings", "method": {"name": "r²SCAN", "program": "dft", "known_error": "In our tests on 74 crystals, 83 quadrupole couplings of various elements lay typically 10% from the measured ones, and within 25% four times in five, though small ones can be far off."}, "notes": ["The gradients are for atoms at rest. Vzz is the tensor's principal value of largest size. A coupling is the size of eQVzz/h, for the isotope's tabulated quadrupole moment Q (Stone, IAEA, INDC(NDS)-0833, 2021). A site's number counts its element's sites in the structure's order.", "Spin–orbit coupling is left out, which can move the gradients at and beside Sn. In our tests it moved some heavy elements' by next to nothing, and Bi's in Bi₂Se₃ by over half."], "caution": "Some of these results are doubtful; see the notes after them.", "values": {"sites": {"Sr1": {"Vzz_1e21_V_per_m2": -1.21, "asymmetry": 0.26, "isotope": "87Sr", "quadrupole_coupling_size_MHz": 8.9, "highest_NQR_line_MHz": 1.48}, "Sr2": {"Vzz_1e21_V_per_m2": -2.37, "asymmetry": 0.37, "isotope": "87Sr", "quadrupole_coupling_size_MHz": 17.5, "highest_NQR_line_MHz": 2.88}, "Sn": {"Vzz_1e21_V_per_m2": -20.5, "asymmetry": 0.63}, "Ge": {"Vzz_1e21_V_per_m2": -11.5, "asymmetry": 0.56, "Vzz_axis": "along b", "isotope": "73Ge", "quadrupole_coupling_size_MHz": 54.7, "highest_NQR_line_MHz": 8.88}}}, "structure": {"cell": {"a": 4.356, "b": 4.982, "c": 11.752}, "sites": [["Sr", "2a", 0, 0, 0], ["Sr", "2b", 0.5, 0, 0.2734], ["Sn", "2a", 0, 0, 0.7064], ["Ge", "2b", 0.5, 0, 0.5567]], "relaxed_in": "r²SCAN", "starting_structure": "a calculated one from the Open Quantum Materials Database"}, "ground_state": {"method": "r²SCAN", "program": "dft", "energy_above_hull_meV_per_atom": 17, "magnetic_order": "none"}, "notes_on_the_results": {"notes": ["By Löwdin's projections, Ge's p orbital along the axis of Vzz holds 1.21 electrons, and the two across it 0.92 each on average. These counts move charge from anions to cations, so they compare only between sites with like neighbours, and to about 0.03 electron. In our tests such counts followed large changes of a gradient, but not always those of about 10%.", "At Sr1, Sr2 and Sn, a coarser mesh of k-points may change the gradient by up to a quarter, or by 0.04 × 10²¹ V/m² where it is small."]}, "run_times": {"this_property": ["r²SCAN single point with electric field gradients, 2 runs (4 atoms): 17 s (3,234 k-points) and 32 s (7,800 k-points) on 16 vCPUs (AMD EPYC).", "r²SCAN single point (4 atoms, 1,760 k-points): 62 s on 4 vCPUs (Intel Xeon).", "Together these used 17 vCPU-minutes."]}}